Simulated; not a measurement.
{"formula": "SrNi2Rh", "space_group": "R3m", "property": "optical response and colour of a metal", "method": {"name": "r²SCAN", "program": "dft", "known_error": "In our tests on 21 metals, its reflectance near 633 nm missed the measured one by 4 percentage points in the median, but by 19 to 28 in copper, TiN and AuAl₂, and in an earlier test by 38 in VN."}, "notes": ["The spectrum is that of independent particles, without local fields or spin–orbit coupling. The free electrons' damping isn't calculated, but taken as 0.1 eV. The transitions between bands are smeared by 0.1 eV, and their lifetimes, which would smooth peaks and dips, are left out.", "A reflectance is a flat surface's at normal incidence, and the colour is that of its mirror reflection in daylight. They and ε are means over polarisations. The film is free-standing and has that mean ε, and the sunlight is AM1.5G. The sphere is far smaller than the wavelength, and a value for a range is a mean over photon energy.", "These are the figures of the magnetic order that is given, and can change much with that order. The plasma energy and colour can be far off if the moments are false.", "The lowest plasmon is taken as the first energy at which ε₁ rises through zero with an ε₂ under 2, or under 5 if that zero is sharp. The strongest peak of energy loss can lie far higher.", "The remaining notes are on the crystal's structure and ground state.", "r²SCAN can give a metal moments that are too large, or that the real one lacks, and can choose the wrong order."], "caution": "The crystal's structure or ground state is in some doubt; see the notes after the results.", "values": {"unscreened_plasma_energy_of_free_electrons_eV": 3.72, "least_unscreened_plasma_energy_over_polarisations_eV": 2.05, "polarisation_of_plasmon_and_onset": "across c", "lowest_plasmon_eV": 7.25, "interband_onset_eV": null, "reflectance_percent": {"450 nm": 52, "550 nm": 55, "633 nm": 57, "650 nm": 58}, "permittivity_at_633_nm": {"ε1": -4.6, "ε2": 14}, "interband_ε2": {"0.5 eV": 44, "0.75 eV": 30, "1 eV": 31, "1.25 eV": 33, "1.5 eV": 24, "2 eV": 14, "3 eV": 9.5, "5 eV": 4.4}, "plasmonic_quality_−ε1/ε2_at_633_nm": 0.33, "colour_CIELAB": {"L*": 79, "a*": 0, "b*": 3, "C*": 3}, "sunlight_absorbed_by_an_opaque_piece_percent": 43, "daylight_through_a_10_nm_film_percent": 33, "width_of_hyperbolic_range_eV": 0.0, "absorption_of_a_small_sphere_in_water_um2_per_um3": {"400 to 700 nm": 16, "700 to 1350 nm": 3.5}, "mean_interband_ε2_from_800_to_2500_nm": 33}, "structure": {"cell": {"a": 4.174, "c": 15.69}, "sites": [["Sr", "3a", 0, 0, 0], ["Ni", "3a", 0, 0, 0.1817], ["Ni", "3a", 0, 0, 0.501], ["Rh", "3a", 0, 0, 0.8156]], "relaxed_in": "r²SCAN", "starting_structure": "a calculated one from the Alexandria database"}, "ground_state": {"method": "r²SCAN", "program": "dft", "energy_above_hull_meV_per_atom": 64, "magnetic_order": "ferromagnetic", "kind_of_order_is_decided_in_this_method": false}, "notes_on_the_results": {"notes": ["The free electrons' plasma energy is 3.72 eV (4.3 across c and 2.0 along c). The plasmon is given for light polarised across c, where the crystal conducts best. That polarisation's ε₁ first rises through zero at 0.98 eV, but with an ε₂ of 44 that is too damped to count as a plasmon. The lowest zero that is sharp, or has little loss, is the plasmon at 7.25 eV. By axis, the lowest plasmons are: 7.25 eV (a zero at 0.98 eV is too damped) across c and none under 8 eV (a zero at 0.53 eV is too damped) along c.", "Up to 8 eV, the mean ε₂ of the transitions between bands has a local peak of 37 at 1.2 eV. For light polarised across c, the ε₂ of the transitions between bands is already over 1 at 0.3 eV, the lowest energy that is looked at, so no onset is given. A clear window, in which it stays under 1 just above the plasmon, is looked for only where the plasmon lies under 5 eV.", "At 633 nm, by axis, ε is −12 + 17i across c and 11 + 8.2i along c. Depending on the polarisation, it reflects 68% across c and 35% along c, a contrast of 33 points.", "The absorption of a small sphere of it in water has no strong, clear peak between 0.5 and 5 eV, but rises to 134 μm² per μm³ by 5 eV. The sphere's plasmon needs ε₁ near −3.5 and a small ε₂.", "From 1.09 eV to 4.17 eV, ε₁ is negative for one polarisation and positive for another, and that is the widest of several such stretches. But to count as hyperbolic it has to be larger in size than ε₂ in both, and no such range is 0.05 eV wide. Within that stretch it comes nearest at 1.68 eV, where ε is −19 + 22i across c and 11 + 7.2i along c.", "The remaining notes are on the crystal's structure and ground state.", "Another structure of this formula, one from Alexandria in space group R-3m, lies 16 meV per atom below the crystal.", "The magnetic order is undecided, since the lowest states are too close to rank with confidence."]}, "run_times": {"this_property": ["r²SCAN single point with independent-particle optics (4 atoms, 3,456 k-points, 78 bands, k·p interpolation between the k-points, spin-polarised): 2.0 min on 16 vCPUs (Intel Xeon)."]}}